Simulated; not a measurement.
{"formula": "BaCa2Bi2", "space_group": "P-3m1", "property": "band gap", "method": {"name": "HSE06, without phonons or spin–orbit coupling, but for the values that name the coupling", "program": "dft", "known_error": "In our tests on 56 compounds of Tl, Pb or Bi, HSE06 without spin–orbit coupling missed the measured gap by 0.5 eV on average, and was usually too wide."}, "notes": ["The change that spin–orbit coupling makes to the gap is from HSE06 made self-consistent with it.", "In our tests on 16 gaps under 4 eV, HSE06 with the coupling was 0.2 eV narrower than measured on average, and it can be 1 eV narrower in an ionic crystal."], "structure": {"cell": {"a": 5.243, "c": 8.428}, "sites": [["Ba", "1a", 0, 0, 0], ["Ca", "2d", "1/3", "2/3", 0.3631], ["Bi", "2d", "1/3", "2/3", 0.7525]], "relaxed_in": "r²SCAN+rVV10", "starting_structure": "a calculated one from the Open Quantum Materials Database"}, "values": {"band_gap_eV": 1.61, "gap_type": "indirect", "valence_top_at": "Γ", "conduction_bottom_at": "M", "least_direct_gap_eV": 1.73, "least_direct_gap_at": "Γ", "band_gap_with_spin_orbit_eV": 1.18, "least_direct_gap_with_spin_orbit_eV": 1.32}, "ground_state": {"method": "r²SCAN+rVV10", "program": "dft", "energy_above_hull_meV_per_atom": 0, "band_gap_eV": 1.4, "band_gap_with_spin_orbit_eV": 1.03, "magnetic_order": "none"}, "run_times": {"this_property": ["HSE06 single point with band energies (5 atoms, 100 k-points, bands at 4 k-points): 17 s on 16 vCPUs (AMD EPYC).", "HSE06 single point (5 atoms, 36 k-points): 8 s on 16 vCPUs (AMD EPYC).", "HSE06+SOC single point (5 atoms, 36 k-points): 31 s on 16 vCPUs (AMD EPYC).", "Together these used 15 vCPU-minutes."]}}